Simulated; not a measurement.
{"formula": "Hf2V3Ru", "space_group": "R-3m", "property": "plasma frequency and Fermi velocity", "method": {"name": "r²SCAN", "program": "The DFT code and BoltzTraP2 26.3.1", "known_error": "In our tests on 28 metals, its plasma frequencies missed the measured ones by 13% in the median and were mostly too high, most of all in the magnets Fe and FeSn, at 1.7 and 2.6 times the measured."}, "notes": ["BoltzTraP2 interpolated the bands from 580 irreducible k-points. The sums over the Fermi surface are at 300 K, without spin–orbit coupling. The plasma frequency is Drude's, unscreened. All electrons are taken to have one mean free path λ, which isn't calculated. Correlations that make electrons heavier are left out."], "caution": "The crystal's structure or ground state is in some doubt; see the notes after the results.", "structure": {"cell": {"a": 5.184, "c": 12.441}, "sites": [["Hf", "6c", 0, 0, 0.375], ["V", "9d", 0.5, 0, 0.5], ["Ru", "3a", 0, 0, 0]], "relaxed_in": "r²SCAN", "starting_structure": "a calculated one from the Alexandria database"}, "values": {"plasma_frequency_eV": 3.23, "rms_fermi_velocity_1e5_m_per_s": 2.91, "resistivity_times_mean_free_path_1e-16_ohm_m2": 15.5, "lowest_plasma_frequency_eV": 3.04, "highest_plasma_frequency_eV": 3.6, "resistivity_times_mean_free_path_along_best_axis_1e-16_ohm_m2": 12.5, "resistivity_times_mean_free_path_along_worst_axis_1e-16_ohm_m2": 17.6}, "ground_state": {"method": "r²SCAN", "program": "dft", "energy_above_hull_meV_per_atom": 0, "magnetic_order": "none"}, "notes_on_the_results": {"notes": ["The plasma frequency is 3.04 eV in the ab plane and 3.60 along c, with a root mean square of 3.23. On their own k-mesh, these sums have 0.76 states per eV and atom at the Fermi level.", "The resistivity times λ is 17.6 × 10⁻¹⁶ Ω m² in the ab plane and 12.5 along c, with a harmonic mean of 15.5.", "The remaining notes are on the crystal's structure and ground state.", "Learned potentials relaxed some other structures of this formula and put them higher, and DFT didn't calculate them, so one may still be lower."]}, "run_times": {"this_property": ["r²SCAN single point with band energies, 4 runs (6 atoms, 8×8×8 k-mesh): from 13 s (bands at 85 k-points) to 29 s (bands at 320 k-points) on 4 vCPUs (AMD EPYC), summing to 86 s.", "r²SCAN single point with band energies (6 atoms, 8×8×8 k-mesh, bands at 580 k-points): 13 s on 16 vCPUs (AMD EPYC).", "BoltzTraP2, band interpolation and Boltzmann transport, 3 runs (6 atoms, 8 bands): from 4 s (85 irreducible k-points) to 5 s (580 irreducible k-points) on 4 vCPUs (Intel Xeon), summing to 14 s.", "Together these used 10 vCPU-minutes."]}}